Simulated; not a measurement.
{"formula": "Sn2O3", "space_group": "R-3", "property": "large polarons", "method": {"name": "r²SCAN+rVV10, by Fröhlich's model and Feynman's solution of it, from the band masses, the Born charges and the vibrations at Γ, with the response to a field in r²SCAN", "program": "dft", "known_error": "In our tests on six simple semiconductors and halides, the electrons' coupling lay within 20% of the value that follows from measurements in five (listed by Devreese, arXiv:cond-mat/0004497) and was half of it in CuCl (whose measured phonon we took from memory), and holes, edges of d or f bands and compounds of Pb, Bi or Po weren't tested."}, "notes": ["Spin–orbit coupling is left out. Where an edge is made of the levels of Sn, other than s levels, it can change that carrier's mass severalfold, and the other values change with the mass.", "Masses are in electron masses, at the polar phonons' energy from each band edge, and α is the Fröhlich coupling. The model leaves out short-range forces, which can trap a carrier whatever its α.", "Here k is in the reciprocal vectors of the cell that is given.", "The remaining notes are on the crystal's structure and ground state.", "The gap in r²SCAN+rVV10 is typically 20 to 30% too narrow, by our tests."], "caution": "The crystal's structure or ground state is in some doubt; see the notes after the results.", "structure": {"cell": {"a": 5.314, "c": 20.602}, "sites": [["Sn", "6c", 0, 0, 0.1072], ["Sn", "6c", 0, 0, 0.3331], ["O", "18f", 0.0009, 0.3472, 0.0541]], "relaxed_in": "r²SCAN+rVV10", "starting_structure": "a calculated one from the Open Quantum Materials Database"}, "values": {"electron_frohlich_coupling": 1.87, "electron_polaron_binding_meV": 123, "electron_polaron_mass_m_e": 1.5, "hole_frohlich_coupling": 1.48, "hole_polaron_binding_meV": 98, "hole_polaron_mass_m_e": 0.89, "mean_longitudinal_polar_phonon_meV": 65}, "ground_state": {"method": "r²SCAN+rVV10", "program": "dft", "energy_above_hull_meV_per_atom": 85, "magnetic_order": "none"}, "notes_on_the_results": {"notes": ["ε∞ is 4.37 and ε₀ is 9.23, and 1/ε∞ − 1/ε₀, as a mean over directions, is 0.120. The longitudinal polar modes that screen most lie between 37 and 81 meV.", "Electrons, at a point near k = (0.33, 0.27, 0.36): the conductivity mass is 0.97, and α uses ⟨√m⟩² = 1.1. Summed over the polar modes, α is 1.87, and with a mean phonon of 64 meV the length √(ħ/2mω) is 7.3 Å. The polaron is bound by 123 meV, and its mass is 1.5. With the band's anisotropy, the coupling is taken to add to the polaron's mass as α = 2.12 would in a round band. By direction and band, the masses run from about 0.61 to 3.6 or more, so one mass stands for them only roughly. Another valley at a point near k = (0.22, −0.01, 1.38), 0.07 eV further from the gap, is left out.", "Holes, at Γ: the conductivity mass is 0.67, and α uses ⟨√m⟩² = 0.69. Summed over the polar modes, α is 1.48, and with a mean phonon of 65 meV the length √(ħ/2mω) is 9.2 Å. The polaron is bound by 97.8 meV, and its mass is 0.89.", "The remaining notes are on the crystal's structure and ground state.", "Only estimates put some other structures of this formula higher, so one may still be lower. They rest partly on a stored DFT result in the DFT code's r²SCAN, shifted by a fit to the scale of the DFT code's r²SCAN+rVV10, and partly on a structure that a learned potential relaxed, and DFT didn't."]}, "run_times": {"this_property": ["r²SCAN+rVV10 finite-difference Γ-point phonons with their ground state (10 atoms, 81 k-points): 32 s on 16 vCPUs (AMD EPYC).", "r²SCAN DFPT permittivity and Born charges with their ground state (10 atoms, 81 k-points, further k-points of its own for the field's response): 30 s on 4 vCPUs (Intel Xeon Platinum 8259CL).", "r²SCAN+rVV10 single point with band energies, 2 runs (10 atoms, 81 k-points): 7 s (bands at 77 k-points) and 14 s (bands at 393 k-points) on 16 vCPUs (AMD EPYC).", "r²SCAN+rVV10 single point with band energies (10 atoms, 81 k-points, bands at 15 k-points): 8 s on 4 vCPUs (AMD EPYC).", "Together these used 17 vCPU-minutes."]}}